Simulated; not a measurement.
{"formula": "CdSnAsP", "space_group": "R3m", "property": "plasma frequency and Fermi velocity", "method": {"name": "r²SCAN+rVV10", "program": "The DFT code and BoltzTraP2 26.3.1", "known_error": "In our tests on 28 metals, its plasma frequencies missed the measured ones by 13% in the median and were mostly too high, most of all in the magnets Fe and FeSn, at 1.7 and 2.6 times the measured."}, "notes": ["BoltzTraP2 interpolated the bands from 4336 irreducible k-points. The sums over the Fermi surface are at 300 K, without spin–orbit coupling. The plasma frequency is Drude's, unscreened. All electrons are taken to have one mean free path λ, which isn't calculated. Correlations that make electrons heavier are left out."], "caution": "Some of these results are doubtful; see the notes after them.", "structure": {"cell": {"a": 4.238, "c": 20.658}, "sites": [["Cd", "3a", 0, 0, 0], ["Sn", "3a", 0, 0, 0.4784], ["As", "3a", 0, 0, 0.8662], ["P", "3a", 0, 0, 0.3597]], "relaxed_in": "r²SCAN+rVV10", "starting_structure": "a calculated one from the Alexandria database"}, "values": {"plasma_frequency_eV": 0.49, "rms_fermi_velocity_1e5_m_per_s": 2.38, "resistivity_times_mean_free_path_1e-16_ohm_m2": 563, "lowest_plasma_frequency_eV": 0.32, "highest_plasma_frequency_eV": 0.56, "resistivity_times_mean_free_path_along_best_axis_1e-16_ohm_m2": 453, "resistivity_times_mean_free_path_along_worst_axis_1e-16_ohm_m2": null}, "ground_state": {"method": "r²SCAN+rVV10", "program": "dft", "energy_above_hull_meV_per_atom": 48, "magnetic_order": "none"}, "notes_on_the_results": {"notes": ["The plasma frequency is 0.56 eV in the ab plane and 0.32 along c, with a root mean square of 0.49. On their own k-mesh, these sums have 0.044 states per eV and atom at the Fermi level.", "The resistivity times λ is 453 × 10⁻¹⁶ Ω m² in the ab plane and 1100 along c, with a harmonic mean of 563. A product of over 999 isn't given as a value, since it is only rough, and the k-mesh's noise can make it far too low.", "In this method it has few carriers, whose number rests on a slight overlap of the bands, so these figures are only rough.", "The remaining notes are on the crystal's structure and ground state.", "Another structure of this formula, one from OQMD in space group Cc, lies 46 meV per atom below the crystal.", "The ground state's bands, in r²SCAN+rVV10, touch or overlap only slightly, and that functional can close a real gap."]}, "run_times": {"this_property": ["r²SCAN+rVV10 single point with band energies, 2 runs (4 atoms, 500 k-points): 15 s (bands at 98 k-points) and 17 s (bands at 213 k-points) on 4 vCPUs (AMD EPYC).", "r²SCAN+rVV10 single point with band energies, 8 runs (4 atoms, 500 k-points): from 6 s (bands at 320 k-points) to 26 s (bands at 2,168 k-points) on 16 vCPUs (AMD EPYC), summing to 1.8 min.", "BoltzTraP2, band interpolation and Boltzmann transport, 4 runs (4 atoms, 3 bands): from 3 s (98 irreducible k-points) to 17 s (1,513 irreducible k-points) on 4 vCPUs, summing to 28 s.", "BoltzTraP2, band interpolation and Boltzmann transport (4 atoms, 3 bands, 4,336 irreducible k-points): 87 s on 32 vCPUs (AMD EPYC).", "Together these used 79 vCPU-minutes."]}}